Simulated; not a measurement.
{"formula": "BiInTe2", "space_group": "R3m", "property": "lattice thermal conductivity", "of": {"temperature_K": 600}, "method": {"name": "the phonons' Boltzmann equation with three-phonon, four-phonon and isotope scattering but none by electrons, and wave-like tunnelling between branches, on forces from r²SCAN+rVV10", "program": "The DFT code, phono3py 4.13 and FourPhonon 1.3, with our own scripts for the force constants", "known_error": "In our tests near 300 K, some in PBEsol, crystals that were too anharmonic for this method or had imaginary modes came out at 0.3 to 4 times the measured value."}, "notes": ["The crystal is taken as perfectly ordered, and any mixing of its elements on one kind of site, as in a solid solution, would usually lower the conductivity, and greatly if their masses differ widely.", "An element's sites are numbered in the order in which the structure lists them.", "The supercells' electrons are smeared by 0.2 eV, which weakens any anomaly that comes from the Fermi surface.", "Wavevectors q are in the reciprocal axes of the conventional cell.", "The vibrations are calculated without spin–orbit coupling, which can shift them with such heavy atoms."], "caution": "Some of these results are doubtful; see the notes after them.", "structure": {"cell": {"a": 4.412, "c": 24.324}, "sites": [["Bi", "3a", 0, 0, 0], ["In", "3a", 0, 0, 0.1724], ["Te", "3a", 0, 0, 0.4075], ["Te", "3a", 0, 0, 0.5879]], "relaxed_in": "r²SCAN+rVV10", "starting_structure": "a calculated one from the Alexandria database"}, "values": {"conductivity_W_per_m_K": null}, "ground_state": {"method": "r²SCAN+rVV10", "program": "dft", "energy_above_hull_meV_per_atom": 90, "magnetic_order": "none"}, "notes_on_the_results": {"notes": ["The conductivity isn't settled, since in displacements as large as thermal motion's at 600 K the cubic forces are 38.3% of the harmonic ones, and we trust force constants of the lattice at rest only up to 30%. The fitted force constants give no imaginary phonon.", "Its phonons' widths are on average 11.9% of their frequencies, where we trust this perturbation theory only up to 8%. Without four-phonon scattering, whose calculated rates are unsure once they are so high, the mean width would be 6.9%. The solution itself came to 0.35 W/(m K), as a mean over directions. That and the figures below may be far off, and count as no values. In our tests, crystals that were too anharmonic mostly came out at 0.4 to 0.9 times their measured conductivities, but CuI at 4 times. The force constants were fitted to the forces in 150 randomly displaced supercells, without the long-range forces of Born charges, which need a gap.", "By direction, the solution came to 0.38 W/(m K) in the plane of a and b, and 0.28 along c.", "In r²SCAN+rVV10 the crystal has no gap, or one of under 0.1 eV. Heat that electrons carry, which is most of a good metal's, is left out, and so is their scattering of phonons. In our test, InAs, InSb and black phosphorus, whose calculated gaps are under 0.1 eV, came within 13% of their measured conductivities. Cu, TiC and θ-TaN came within 15% of the lattice's part in published calculations that have that scattering, but W was 4 times as high. Al was about 2 to 3.5 times as high as published even without it. TiN, HfN, TaC and NbC, which were checked for their high values, were 4 to 9 times as high as published lattice parts.", "The heat capacity is 1.21 MJ/(m³ K). In displacements as large as classical thermal motion's, the cubic forces are 38% of the harmonic ones. The strongest bonds set that figure, which says little of a loosely held atom. Over all the modes, most of which carry little heat, the phonons' widths are on average 11.9% of their frequencies, and would be 6.9% without four-phonon scattering. Four-phonon collisions make 29% of the scattering of those that carry the heat.", "Half of the heat is carried by phonons below 28 cm⁻¹, and nine tenths below 87, in a spectrum that reaches 132. Half is carried by free paths of over 2.3 nm, in modes that hold 2.9% of the heat capacity. Half is carried by phonons that are faster than 1.1 km/s, and half by those that live longer than 2.1 ps. These medians follow whichever modes still carry the heat, so more scattering can raise them.", "By frequency, in steps of 20 cm⁻¹ from zero, the shares of the heat are 32, 38, 10, 6, 7 and 6%, with 1% above 120. By branch, counted from the lowest at each wavevector, the first 6 carry 29, 24, 22, 1, 3 and 3%, and the other 6 together 17%.", "These are the 8 modes with the largest shares of the heat on this mesh of 3,969 wavevectors, each with its number of equivalent wavevectors, its frequency, speed and lifetime, and their joint share: branch 3 at q = (1/21, 0, 0), ×6, 10 cm⁻¹, 2.4 km/s, 18 ps, 3.9%; branch 1 at q = (1/21, 0, 0), ×6, 5 cm⁻¹, 1.3 km/s, 51 ps, 3.4%; branch 1 at q = (1/21, 0, 1/3), ×6, 8 cm⁻¹, 1.4 km/s, 20 ps, 1.4%; branch 3 at q = (0, 0, 1/3), ×2, 13 cm⁻¹, 2.8 km/s, 11 ps, 1.3%; branch 2 at q = (0, 1/21, 1/3), ×6, 8 cm⁻¹, 1.4 km/s, 17 ps, 1.2%; branch 1 at q = (1/21, 1/21, 0), ×6, 9 cm⁻¹, 1.2 km/s, 24 ps, 1.0%; branch 3 at q = (1/21, 1/21, 0), ×6, 17 cm⁻¹, 2.4 km/s, 6.1 ps, 1.0%; branch 2 at q = (1/21, 0, 0), ×6, 6 cm⁻¹, 1.5 km/s, 12 ps, 1.0%. The modes nearest Γ also stand for the longer waves that the mesh misses, so their shares, and those of the lowest frequencies, depend on the mesh. The four-phonon rates are sampled at random, so the lifetime and share of a mode that is scattered mostly that way can be far off.", "It would be 28% higher without four-phonon scattering, the same with one isotope of each element, and 1% lower by relaxation times, which treat every collision as resisting the flow. Tunnelling between modes gives 41% of it, or 0.14 W/(m K), which is left out of the shares of the heat above. Our own correction for the longest sound waves, which phono3py's mesh samples poorly, gives 4% of the conductivity. In grains of 100 nm, whose walls scatter every phonon, it is 0.33 W/(m K), or 94% as much. Of the heat in those grains, tunnelling aside, half is carried below 30 cm⁻¹ and nine tenths below 89, and the lowest three branches carry 73%. With the bulk crystal's tunnelling, the conductivity within such a grain is 0.36 W/(m K) along a, 0.36 along b and 0.27 along c. Tunnelling isn't calculated again for the mean values without four-phonon scattering, with one isotope of each element and in grains, but is held at 0.14 W/(m K).", "By the fitted force constants, the lowest optical mode at Γ is 46 cm⁻¹, moving the atoms mostly along c, with 63% of its kinetic energy on In and 36% on Te (25% on Te1 and 12% on Te2); and the lowest mode of the waves that double the cell, at q = (0, 0, 3/2), is 20 cm⁻¹, moving the atoms mostly perpendicular to c, with 46% of its kinetic energy on Bi, 42% on Te (21% on Te2 and 21% on Te1) and 11% on In. Under 40 cm⁻¹ the fit can be off by tens of cm⁻¹, and can hide a weak instability.", "At 600 K its phonons are strongly damped. Heat then also shifts their frequencies, which is left out, and can change the value by a third or more.", "A separate calculation of its harmonic spectrum, by frozen waves, found no imaginary mode at its own wavevectors.", "The remaining notes are on the crystal's structure and ground state.", "Another structure of this formula, one built by analogy with a form of TlBiTe₂, in space group R-3m, lies 45 meV per atom below the crystal.", "The ground state's bands, in r²SCAN+rVV10, touch or overlap only slightly, and that functional can close a real gap."]}, "run_times": {"this_property": ["Drawing of randomly displaced supercells: 2 s on 4 vCPUs (AMD EPYC).", "r²SCAN+rVV10 single point, 154 runs: from 9 s (16 atoms, 3×3×3 k-mesh) to 83 s (32 atoms, 60 k-points) on 16 vCPUs, summing to 64 min.", "phono3py and FourPhonon, phonon Boltzmann transport with three-phonon scattering and randomly sampled four-phonon processes, after a fit of force constants to given forces (4 atoms, 3,969 three-phonon q-points): 8.5 min on 16 vCPUs (AMD EPYC).", "Together these used 19 vCPU-hours."]}}